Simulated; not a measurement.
{"formula": "SbOF3", "space_group": "P-1", "property": "one free layer's structure and bands, and the energy to peel it off the crystal", "method": {"name": "r²SCAN+rVV10, with HSE06 for the gap that is marked so", "program": "dft", "known_error": "In our tests its exfoliation energies lay within the wide scatter of measurements for three crystals and 35% under the one measurement for a fourth, the gaps of 11 monolayers were on average a fifth narrower than tunnelling spectra give on a substrate (which itself narrows them), and the ionisation energies of three dichalcogenides were within 0.15 eV of the usual values on a substrate, so that with the narrow gaps their affinities came out 0.4 to 0.6 eV too large, while wide-gap BN's ionisation energy was 1.5 eV too small. Those tests were all without HSE06."}, "notes": ["Here k is in the reciprocal vectors of the layer's cell.", "The layer's other figures leave out spin–orbit coupling.", "The shortest contact between the crystal's layers is F–F.", "The layer was relaxed with about 14 Å of vacuum between its images, keeping its symmetry, and wasn't tested for distortions or unstable vibrations. Its cell is converged to about 0.3% by its stress, with any steps made between relaxations in fixed cells.", "The space group and the ground state are the bulk crystal's, as are the sizes of the errors in the later notes, though their warnings about the method hold for the layer too.", "The remaining notes are on the crystal's structure and ground state.", "The gap of a halide in r²SCAN+rVV10 is typically 25 to 35% too narrow, by our tests."], "caution": "Some of these results are doubtful; see the notes after them.", "values": {"exfoliation_energy_meV_per_Å2": 11.1, "exfoliation_energy_meV_per_atom": 35, "layer_band_gap_eV": 4.1, "layer_gap_is_direct": null, "layer_least_direct_gap_eV": 4.11, "layer_least_direct_gap_at": "Γ", "layer_band_gap_hse06_eV": 5.33, "layer_band_gap_with_spin_orbit_eV": 4.11, "layer_ionisation_energy_eV": 10.16, "layer_electron_affinity_eV": 6.06, "layer_magnetic_order": "none", "layer_thickness_between_outermost_nuclei_Å": 4.37, "layer_strain_when_freed_percent": {"least": -2.2, "greatest": 1.9}, "layer_spacing_in_the_crystal_Å": 4.77, "shortest_contact_between_layers_Å": 2.67}, "structure": {"free_layer": {"layer_group_in_its_standard_setting": "p-1", "cell": {"a": 7.781, "b": 8.227, "gamma": 93.14}, "columns": ["element", "x", "y", "height_Å"], "atoms": [["Sb", 0.6989, 0.4572, -0.49], ["Sb", 0.9683, 0.7979, -0.146], ["Sb", 0.0317, 0.2021, 0.146], ["Sb", 0.3011, 0.5427, 0.49], ["O", 0.1276, 0.6368, -0.569], ["O", 0.2438, 0.3258, -0.105], ["O", 0.7562, 0.6742, 0.105], ["O", 0.8724, 0.3632, 0.569], ["F", 0.7922, 0.4915, -2.186], ["F", 0.9327, 0.8473, -1.931], ["F", 0.9766, 0.1971, -1.668], ["F", 0.4691, 0.5504, -1.103], ["F", 0.5919, 0.2576, -0.957], ["F", 0.1523, 0.9919, -0.25], ["F", 0.8477, 0.0081, 0.25], ["F", 0.4081, 0.7424, 0.957], ["F", 0.5309, 0.4496, 1.103], ["F", 0.0234, 0.8028, 1.668], ["F", 0.0673, 0.1527, 1.931], ["F", 0.2078, 0.5085, 2.186]], "relaxed_in": "r²SCAN+rVV10"}, "bulk_crystal": {"cell": {"a": 5.428, "b": 7.787, "c": 8.277, "alpha": 95.45, "beta": 115.01, "gamma": 100.42}, "sites": [["Sb", "2i", 0.0284, 0.0281, 0.2103], ["Sb", "2i", 0.0877, 0.3159, 0.5736], ["O", "2i", -0.1288, 0.1097, 0.6031], ["O", "2i", -0.0315, 0.2312, 0.3215], ["F", "2i", -0.0641, 0.1413, -0.0159], ["F", "2i", 0.2336, 0.559, 0.5191], ["F", "2i", 0.184, 0.4475, 0.8003], ["F", "2i", 0.3437, 0.1038, 0.9062], ["F", "2i", 0.4011, 0.1292, 0.2699], ["F", "2i", 0.4458, 0.2766, 0.6463]], "relaxed_in": "r²SCAN+rVV10", "starting_structure": "a calculated one from the Materials Project"}}, "ground_state": {"method": "r²SCAN+rVV10", "program": "dft", "energy_above_hull_meV_per_atom": 33, "magnetic_order": "none"}, "notes_on_the_results": {"notes": ["The layer's gap comes out indirect, with its valence top at k = (0.5, 0) and its conduction bottom at Γ, but by under 0.1 eV, too little for the method to settle.", "In HSE06, by the DFT code, at the same positions and without spin–orbit coupling, the layer's gap is 5.33 eV, direct or nearly so. The crystal's gap in HSE06 is 4.90 eV.", "In the DFT code's r²SCAN+rVV10, the layer's gap is 4.11 eV with spin–orbit coupling and 4.10 eV without.", "The remaining notes are on the crystal's structure and ground state.", "The crystal's relaxation moved far from the starting structure.", "Another structure of this formula, one built by analogy with a form of IOF₃, in space group P2_12_12_1, whose strongest bonds, judged by their lengths, form a three-dimensional network, lies 27 meV per atom below the crystal."]}, "run_times": {"this_property": ["r²SCAN+rVV10 single point, 11 runs (20 atoms): from 6 s to 13 s (both of those: 54 k-points) on 16 vCPUs (AMD EPYC), summing to 95 s.", "r²SCAN+rVV10 relaxation in a fixed cell, 6 runs (20 atoms, 9 k-points, cell with vacuum): from 13 s (6 steps) to 19 s (7 steps) on 16 vCPUs (AMD EPYC), summing to 1.7 min.", "r²SCAN+rVV10 single point with band energies, 4 runs (20 atoms, cell with vacuum): from 17 s (9 k-points, bands at 30 k-points) to 34 s (8 k-points, bands at 69 k-points) on 16 vCPUs (AMD EPYC), summing to 1.7 min.", "HSE06 single point (20 atoms, 4 k-points, cell with vacuum): 14 s on 32 vCPUs (AMD EPYC).", "HSE06 single point with band energies (20 atoms, 18 k-points, bands at 1 k-point): 16 s on 16 vCPUs (AMD EPYC).", "r²SCAN+rVV10+SOC single point with band energies (20 atoms, 9 k-points, bands at 14 k-points, cell with vacuum): 42 s on 16 vCPUs (AMD EPYC).", "Together these used 1.7 vCPU-hours."]}}